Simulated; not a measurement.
{"material": "amorphous SiO₂/largely crystalline HfO₂ with an oxide layer of 50% Dy and 50% Ra", "family": "dipole layers between amorphous silica and largely crystalline hafnia", "design": {"dopant": "Dy", "codopant": "Ra", "share": 50}, "added_cations_1e14_per_cm2": {"Dy": 3.63, "Ra": 3.63}, "method": "Learned potentials made this structure. NEP89 quenched the two films, and PET-MAD relaxed them, and then, with every mass set to 25 u, melted the middle of the stack at 5000 K, held it at 3200 K for 4.5 ps, cooled it to 1400 K in 9 ps and then to 100 K, and relaxed it. r²SCAN in our DFT code at 500 eV (PAW, Γ point, dipole correction) then relaxed it for up to 12 steps, towards 0.12 eV/Å. Atoms tagged 0 stayed where the potentials put them, and those tagged 2 moved as one body. The undoped stacks' and crystalline oxides' values were calculated beforehand in our DFT code, with the same PAW files. A threshold shift is the vacuum step of a blank, which is the same stack with a layer of HfO₂, less this stack's. The learned potential is poor for open 4f shells, so it melted Y in place of Dy, and only the DFT relaxation tells the two apart. There Dy is trivalent, with its 4f electrons held in the core, so their levels are left out of the gap.", "check_against_measurements": "This method missed its check: for six elements, differences between mean shifts were 0.32 V off, where 0.25 was allowed and predicting no change gives 0.44. That supports a large change's direction, and not its size. The other quantities are unchecked. Measured with Dy alone, in other stacks: about −0.25 V from a 1 nm cap, of which an unknown share reached the interface (Van Elshocht et al., Journal of Vacuum Science and Technology B 27, 209, 2009). No measured shift was compared for Ra.", "limits": "There is no silicon channel, gate metal or fixed charge, and the layer was put at the interface by hand. The potentials have no explicit long-range electrostatics. PET-MAD's energies favour large dipoles more than r²SCAN's do, so it probably exaggerates differences between layers. The slab's free faces can set its gap. The melt's height is fixed by an assumed volume for each oxide, which the added thickness mostly repeats.", "note": "This is one small glass. Its step scatters from glass to glass by 0.6 to 1.2 V, depending on the layer, so only the mean of many is a prediction. A state's shares are as our DFT code divides it among the atoms, and another division would give other shares.", "caution": "Some of these results are doubtful; see the notes after them.", "zero_of_the_shifts": "The blank only adds HfO₂ to HfO₂, which should shift nothing, yet its vacuum step lies 0.26 ± 0.05 V from that of the stack with no layer, for an unknown cause. So the zero of these shifts is unsure by about that much, and those from the blank were mostly more negative than the measured ones.", "threshold_shift_of_all_cells_V": {"mean": -0.805, "standard_error": 0.084, "cells": 126, "mean_from_the_stack_with_no_layer": -0.534}, "r2SCAN": {"vacuum_step_hafnia_less_silica_eV": -1.361, "slab_gap_eV": 3.343, "highest_filled_state_shares": {"Si": 0.0, "O": 0.94, "Hf": 0.03, "Ra": 0.01, "Dy": 0.02}, "lowest_empty_state_shares": {"Si": 0.0, "O": 0.38, "Hf": 0.55, "Ra": 0.06, "Dy": 0.01}, "threshold_shift_V": -0.179, "largest_force_left_eV_per_angstrom": 0.114, "dopants": {"Dy": {"effective_coordination_number": 5.53, "oxygen_bond_angstrom": 2.265, "share_of_its_oxygens_on_Si": 0.61, "share_of_its_oxygens_on_Hf": 0.39}, "Ra": {"effective_coordination_number": 5.89, "oxygen_bond_angstrom": 2.824, "share_of_its_oxygens_on_Si": 0.3, "share_of_its_oxygens_on_Hf": 0.65}}, "Si_O_Si_bridges": 43, "oxygens_on_one_Si": 10, "O_O_bonds": 0}, "structure_from_the_learned_potentials": {"cell_angstrom": [10.5, 10.5, 30.0], "elements": "Si O Si O O O O Si Si Si O Si Si O O O O O Si O O O Si Si O O Si O O Si Si O Si O O O O O Si O O Si O O O O O Si Si O O O O Si Si O O O O O O Si Si O O O O Si O Si O O O Hf Hf O Hf Hf O Hf Hf O O O O O O O O O Hf Hf Hf O O O O O O O Hf Hf Hf Hf O O O O Hf O O O Hf O O Hf O O O O O Hf O O O O O Hf O O O O Hf O Hf Hf Hf Hf O O O O O Hf O Ra O Ra Ra O Dy Dy O O O O Ra O O O Dy Dy", "tags": "111110010000110110011101010101100001001110000101001011000001110010111011222111211211211111222111121211121212111112122212112122121112111112111221111111111111111111", "positions_angstrom": [[6.346, 6.877, 9.699], [3.135, 7.757, 12.833], [1.802, 4.093, 10.689], [2.021, 2.992, 11.82], [7.439, 0.272, 10.181], [4.228, 0.771, 6.086], [3.615, 0.023, 8.441], [0.086, 6.428, 10.258], [8.544, 1.323, 6.202], [1.654, 8.799, 6.707], [7.317, 7.693, 6.184], [6.32, 3.353, 6.239], [8.096, 5.764, 11.687], [7.238, 2.975, 10.165], [10.498, 6.438, 8.628], [6.647, 5.915, 11.0], [1.06, 7.446, 11.074], [3.289, 8.769, 6.538], [4.272, 9.977, 7.056], [6.658, 8.386, 10.14], [0.349, 0.196, 14.826], [8.482, 4.236, 12.031], [1.027, 1.058, 5.918], [5.839, 2.98, 9.289], [3.034, 5.487, 8.104], [4.758, 2.066, 9.98], [7.544, 6.204, 6.826], [1.719, 0.835, 10.162], [8.376, 9.32, 8.067], [6.694, 9.651, 11.132], [8.243, 2.726, 11.404], [3.107, 3.1, 7.213], [0.102, 6.146, 7.048], [7.594, 2.522, 5.654], [7.888, 10.376, 5.787], [7.834, 1.846, 12.717], [9.104, 5.886, 6.519], [1.35, 9.315, 8.248], [1.113, 10.242, 13.48], [9.921, 10.46, 9.776], [0.468, 4.982, 10.89], [2.081, 4.222, 7.748], [1.308, 1.248, 7.523], [0.946, 4.78, 6.74], [2.177, 1.953, 5.14], [9.74, 2.284, 10.859], [8.712, 1.345, 7.847], [7.225, 7.746, 13.509], [7.343, 9.203, 6.787], [6.665, 4.953, 6.246], [7.608, 9.07, 12.464], [1.139, 9.95, 5.66], [5.328, 10.208, 11.77], [4.014, 5.488, 9.383], [8.544, 0.18, 8.971], [5.803, 9.532, 7.178], [6.145, 2.661, 7.717], [0.892, 7.412, 6.398], [7.179, 6.339, 8.405], [9.058, 6.622, 10.734], [1.582, 3.582, 9.154], [0.169, 0.949, 10.789], [2.012, 0.276, 8.635], [4.918, 3.121, 5.402], [3.136, 5.084, 10.701], [10.025, 1.533, 5.558], [0.181, 0.406, 12.305], [1.587, 7.38, 12.663], [5.252, 4.488, 9.218], [3.613, 2.255, 5.913], [4.735, 6.921, 9.485], [0.777, 8.631, 13.423], [2.079, 9.75, 23.011], [9.085, 8.079, 24.142], [0.346, 5.642, 22.533], [8.5, 1.954, 15.412], [9.088, 2.74, 21.945], [8.958, 1.109, 17.141], [9.095, 4.653, 23.039], [4.612, 5.684, 18.389], [5.655, 7.98, 20.31], [7.336, 6.834, 24.27], [8.585, 9.895, 16.481], [7.331, 1.26, 21.768], [5.583, 1.687, 23.716], [2.044, 1.805, 19.988], [7.526, 6.538, 20.509], [2.004, 9.842, 19.193], [10.367, 5.71, 16.54], [0.139, 6.541, 20.562], [3.826, 0.351, 23.549], [7.327, 0.351, 23.56], [5.583, 8.087, 24.135], [4.194, 6.241, 20.358], [3.828, 3.703, 21.537], [6.313, 0.183, 14.683], [3.742, 1.232, 17.907], [3.838, 9.273, 24.852], [7.304, 9.122, 20.879], [9.086, 1.683, 23.732], [0.282, 0.469, 19.848], [6.422, 2.088, 14.369], [3.811, 0.312, 19.789], [3.846, 5.646, 22.532], [3.713, 3.798, 18.404], [2.085, 1.687, 23.714], [5.647, 9.893, 19.11], [2.074, 7.18, 22.335], [5.379, 2.647, 17.924], [3.836, 1.116, 21.7], [9.071, 1.916, 19.937], [3.82, 8.874, 20.624], [2.073, 2.75, 21.919], [5.596, 4.66, 23.029], [1.958, 7.094, 18.536], [0.325, 0.349, 23.559], [5.576, 7.179, 22.329], [3.835, 6.832, 24.272], [1.032, 4.149, 18.711], [0.331, 9.269, 24.86], [6.191, 4.466, 18.292], [7.306, 0.501, 19.878], [7.325, 9.272, 24.86], [1.852, 3.597, 16.259], [2.095, 4.657, 23.03], [0.336, 6.828, 24.278], [7.353, 3.775, 21.431], [7.351, 5.643, 22.531], [0.32, 3.745, 21.501], [5.556, 1.885, 19.961], [4.964, 2.649, 13.19], [5.585, 9.752, 23.0], [2.068, 2.576, 17.982], [0.302, 9.108, 20.839], [1.591, 5.415, 17.303], [9.043, 8.085, 20.582], [5.585, 2.764, 21.919], [2.082, 8.082, 24.14], [7.161, 1.402, 17.966], [3.557, 5.935, 16.704], [0.288, 1.22, 21.758], [9.088, 7.176, 22.334], [9.079, 9.746, 23.014], [1.926, 7.949, 20.317], [8.15, 6.456, 13.156], [8.86, 4.761, 18.761], [1.367, 5.993, 13.448], [4.055, 5.325, 13.962], [1.878, 9.045, 16.604], [0.402, 1.243, 17.84], [4.484, 9.244, 13.664], [8.626, 10.298, 14.28], [5.809, 7.378, 18.338], [5.686, 7.4, 13.379], [2.671, 0.115, 13.297], [5.637, 2.897, 15.98], [10.466, 4.005, 14.338], [7.603, 8.304, 14.948], [9.034, 9.943, 19.179], [4.379, 8.969, 15.836], [6.258, 9.103, 16.736], [3.771, 1.56, 11.73]]}, "structure_after_r2SCAN": {"cell_angstrom": [10.5, 10.5, 30.0], "elements": "Si O Si O O O O Si Si Si O Si Si O O O O O Si O O O Si Si O O Si O O Si Si O Si O O O O O Si O O Si O O O O O Si Si O O O O Si Si O O O O O O Si Si O O O O Si O Si O O O Hf Hf O Hf Hf O Hf Hf O O O O O O O O O Hf Hf Hf O O O O O O O Hf Hf Hf Hf O O O O Hf O O O Hf O O Hf O O O O O Hf O O O O O Hf O O O O Hf O Hf Hf Hf Hf O O O O O Hf O Ra O Ra Ra O Dy Dy O O O O Ra O O O Dy Dy", "tags": "111110010000110110011101010101100001001110000101001011000001110010111011222111211211211111222111121211121212111112122212112122121112111112111221111111111111111111", "positions_angstrom": [[6.324, 6.962, 9.654], [3.215, 8.094, 12.523], [1.794, 4.215, 10.692], [2.004, 3.115, 11.818], [7.393, 0.37, 10.092], [4.228, 0.771, 6.086], [3.615, 0.023, 8.441], [0.088, 6.559, 10.242], [8.544, 1.323, 6.202], [1.654, 8.799, 6.707], [7.317, 7.693, 6.184], [6.32, 3.353, 6.239], [8.077, 5.919, 11.658], [7.247, 3.114, 10.073], [10.498, 6.438, 8.628], [6.623, 6.056, 10.992], [1.045, 7.661, 10.934], [3.289, 8.769, 6.538], [4.272, 9.977, 7.056], [6.608, 8.488, 10.055], [0.339, 0.47, 14.748], [8.479, 4.378, 11.962], [1.027, 1.058, 5.918], [5.828, 3.048, 9.261], [3.034, 5.487, 8.104], [4.73, 2.138, 9.917], [7.544, 6.204, 6.826], [1.704, 0.9, 10.126], [8.376, 9.32, 8.067], [6.655, 9.76, 11.042], [8.297, 2.882, 11.261], [3.107, 3.1, 7.213], [0.102, 6.146, 7.048], [7.594, 2.522, 5.654], [7.888, 10.376, 5.787], [7.888, 1.93, 12.498], [9.104, 5.886, 6.519], [1.35, 9.315, 8.248], [1.117, 10.514, 13.408], [9.896, 10.486, 9.816], [0.487, 5.137, 10.921], [2.081, 4.222, 7.748], [1.308, 1.248, 7.523], [0.946, 4.78, 6.74], [2.177, 1.953, 5.14], [9.759, 2.44, 10.644], [8.712, 1.345, 7.847], [7.282, 7.968, 13.481], [7.343, 9.203, 6.787], [6.665, 4.953, 6.246], [7.606, 9.221, 12.341], [1.139, 9.95, 5.66], [5.316, 10.368, 11.673], [4.016, 5.548, 9.364], [8.544, 0.18, 8.971], [5.803, 9.532, 7.178], [6.145, 2.661, 7.717], [0.892, 7.412, 6.398], [7.179, 6.339, 8.405], [9.057, 6.761, 10.713], [1.562, 3.65, 9.174], [0.156, 1.084, 10.71], [2.012, 0.276, 8.635], [4.918, 3.121, 5.402], [3.142, 5.181, 10.688], [10.025, 1.533, 5.558], [0.136, 0.66, 12.262], [1.677, 7.695, 12.482], [5.257, 4.559, 9.191], [3.613, 2.255, 5.913], [4.721, 6.989, 9.411], [0.854, 8.907, 13.285], [2.465, 10.589, 22.693], [9.471, 8.918, 23.824], [0.732, 6.481, 22.215], [8.678, 2.432, 15.024], [9.487, 3.566, 21.639], [9.273, 1.657, 16.749], [9.48, 5.492, 22.721], [4.731, 6.514, 18.101], [6.029, 8.797, 20.019], [7.722, 7.673, 23.952], [8.544, 10.49, 16.272], [7.684, 2.074, 21.448], [5.969, 2.525, 23.398], [2.41, 2.589, 19.65], [7.884, 7.349, 20.214], [2.395, 10.592, 18.919], [10.644, 6.623, 16.372], [0.52, 7.356, 20.247], [4.212, 1.19, 23.231], [7.713, 1.189, 23.242], [5.968, 8.926, 23.817], [4.481, 7.07, 20.161], [4.213, 4.52, 21.229], [6.438, 0.614, 14.552], [4.107, 2.028, 17.591], [4.223, 10.112, 24.534], [7.707, 9.945, 20.514], [9.472, 2.522, 23.414], [0.65, 1.274, 19.53], [6.583, 2.483, 14.143], [4.179, 1.132, 19.458], [4.232, 6.484, 22.214], [3.966, 4.571, 18.074], [2.47, 2.526, 23.396], [6.03, 10.725, 18.762], [2.46, 8.019, 22.017], [5.723, 3.5, 17.616], [4.214, 1.942, 21.379], [9.478, 2.714, 19.719], [4.23, 9.724, 20.35], [2.457, 3.567, 21.587], [5.982, 5.498, 22.711], [2.523, 7.684, 18.368], [0.71, 1.188, 23.241], [5.962, 8.018, 22.011], [4.221, 7.671, 23.954], [1.246, 4.785, 18.342], [0.717, 10.108, 24.542], [6.387, 5.347, 17.94], [7.69, 1.356, 19.537], [7.711, 10.11, 24.542], [2.117, 4.339, 15.898], [2.481, 5.496, 22.712], [0.722, 7.667, 23.96], [7.741, 4.601, 21.122], [7.736, 6.482, 22.213], [0.712, 4.573, 21.206], [5.93, 2.713, 19.636], [5.065, 2.906, 12.985], [5.97, 10.59, 22.682], [2.378, 3.289, 17.603], [0.652, 9.916, 20.505], [1.847, 6.113, 17.02], [9.432, 8.863, 20.237], [5.97, 3.593, 21.605], [2.467, 8.921, 23.822], [7.667, 2.416, 17.699], [3.782, 6.668, 16.348], [0.708, 2.036, 21.449], [9.474, 8.014, 22.016], [9.465, 10.585, 22.696], [2.358, 8.745, 20.033], [8.151, 6.615, 13.132], [9.068, 5.455, 18.501], [1.498, 6.324, 13.273], [4.06, 5.469, 13.814], [2.094, 9.658, 16.428], [0.738, 1.928, 17.476], [4.509, 9.445, 13.54], [8.653, 10.644, 14.029], [5.997, 8.141, 18.104], [5.741, 7.624, 13.45], [2.676, 0.384, 13.288], [5.926, 3.587, 15.65], [10.403, 4.675, 14.205], [7.761, 8.658, 14.829], [9.411, 10.802, 18.798], [4.478, 9.581, 15.678], [6.396, 9.695, 16.507], [3.786, 1.752, 11.723]]}, "notes_on_the_results": {"known_limit": "Where our DFT code holds a lanthanide's 4f shell in the core, it uses pslibrary's PAW files with an added f projector. That projector was set by agreement with VASP, so a repeat in VASP isn't wholly independent. "}, "run_times": ["melt and quench of 2 cells with the learned potential PET-MAD, 64 runs (162 atoms): 3,016 to 5,166 s each on 4 vCPUs (AMD EPYC, Intel Xeon).", "r²SCAN relaxation in our DFT code, 126 runs (162 atoms): 286 to 3,027 s each on 16 vCPUs (AMD EPYC, Intel Xeon).", "HSE06 single point in our DFT code, 4 runs (162 atoms): 567 to 840 s each on 16 vCPUs (AMD EPYC)."]}